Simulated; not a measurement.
{"formula": "CaMo2O7", "space_group": "P2_1", "property": "second-order optical susceptibility", "method": {"name": "r²SCAN perturbation theory to third order, for the electrons at low frequency with the ions held", "program": "The DFT code, with our own scripts for the figures over directions", "known_error": "In our tests on 17 crystals with gaps over 1.5 eV in r²SCAN, a main entry was typically 15% from the one measured with infrared light and at worst 3 times it, in NaNO₂, and small entries were far rougher."}, "notes": ["The response has local fields but no excitons, and keeps r²SCAN's own gap, which is about 4.0 eV on its k-mesh, though a mesh can miss the band edges.", "d is half of χ⁽²⁾, in Voigt's notation with x along a, y along b and z normal to both. Symmetry, and Kleinman's at low frequency, gives the entries that aren't listed, and all change sign in the inverted crystal.", "A powder's d is Kurtz and Perry's root mean square over orientations, which ignores phase matching. The largest d is a size, without its sign.", "Miller's ratio is the powder's d over the cube of the mean linear susceptibility.", "The remaining notes are on the crystal's structure and ground state.", "In a wide-gap oxide of Ti, V, Nb, Ta, Mo or W, the gap in r²SCAN is typically 0 to 15% below the measured edge of absorption, by our tests."], "values": {"powder_d_pm_per_V": 0.26, "largest_d_with_pump_and_harmonic_polarised_alike_pm_per_V": 0.46, "light_polarised_for_that_d": "at θ = 80° from z and φ = 143° from x", "d_pm_per_V": {"d16": -0.37, "d14": 0.09, "d22": -0.06, "d23": 0.03}, "refractive_indices_for_light_polarised": {"along b": 1.628, "at θ = 53° from z and φ = 180° from x": 1.64, "at θ = 37° from z and φ = 0° from x": 1.729}, "miller_ratio_pm_per_V": 0.046}, "structure": {"cell": {"a": 6.99, "b": 7.333, "c": 7.359, "beta": 100.93}, "sites": [["Ca", "2a", 0.1264, 0, 0.0391], ["Mo", "2a", 0.2429, 0.1082, 0.5648], ["Mo", "2a", 0.3541, 0.5095, 0.0878], ["O", "2a", 0.1019, 0.0457, 0.7267], ["O", "2a", 0.1699, 0.9959, 0.3533], ["O", "2a", 0.1865, 0.6843, 0.012], ["O", "2a", 0.2056, 0.3163, 0.0663], ["O", "2a", 0.2274, 0.3369, 0.5315], ["O", "2a", 0.4765, 0.9905, 0.0546], ["O", "2a", 0.4925, 0.548, 0.3247]], "relaxed_in": "r²SCAN", "starting_structure": "a calculated one from the Alexandria database"}, "ground_state": {"method": "r²SCAN", "program": "dft", "energy_above_hull_meV_per_atom": 98, "magnetic_order": "none"}, "run_times": {"this_property": ["r²SCAN DFPT Raman tensors and χ⁽²⁾ with their ground state (20 atoms, 3×3×3 k-mesh, further k-points of its own for the field's response): 50 s on 16 vCPUs (AMD EPYC)."]}}